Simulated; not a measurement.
{"formula": "SrZnAl", "space_group": "P-6m2", "property": "Bader charges", "method": {"name": "r²SCAN, with Bader's analysis of the density", "program": "our DFT code", "known_error": "In our tests on over 100 crystals, our DFT code's and VASP's mean charges of an element differed by 0.01 e in the median, and by about 0.3 e at most, in perchlorates, where our DFT code's match a calculation with all the electrons."}, "notes": ["A Bader charge is not an oxidation state: in a salt it's usually smaller, and in an alloy it also counts how the atoms share the space.", "Our own script averages the atoms' charges, and gives any maximum of the density on a bond between two like atoms of a non-metal or metalloid to those atoms.", "Electrons between the atoms, as in an electride, count as an atom's unless the density has a maximum there."], "values": {"mean_charges_e": {"Sr": 1.33, "Zn": -1.06, "Al": -0.28}, "mean_basin_volumes_Å3": {"Sr": 20.3, "Zn": 29.5, "Al": 27.4}}, "structure": {"cell": {"a": 4.623, "c": 4.167}, "sites": [["Sr", "1a", 0, 0, 0], ["Zn", "1d", "1/3", "2/3", 0.5], ["Al", "1f", "2/3", "1/3", 0.5]], "relaxed_in": "r²SCAN", "starting_structure": "a calculated one from the Alexandria database"}, "ground_state": {"method": "r²SCAN", "program": "our DFT code", "energy_above_hull_meV_per_atom": 42, "magnetic_order": "none"}, "notes_on_the_results": {"notes": ["The remaining notes are on the crystal's structure and ground state.", "Another structure of this formula, one from Alexandria in space group C2/m, lies 26 meV per atom below the crystal."]}, "run_times": {"this_property": ["Our DFT code, r²SCAN single point with Bader charges (3 atoms, 3,136 k-points): 20 s on 4 vCPUs (Intel Xeon)."]}}